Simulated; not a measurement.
{"formula": "LaAu3(CN)6·3H2O", "space_group": "P6_3/mcm", "property": "band gap", "method": {"name": "HSE06, without phonons or spin–orbit coupling, but for the values that name the coupling", "program": "dft", "known_error": "In our tests on 150 semiconductors to which it gave 1 to 4 eV, HSE06 missed the measured gap by 0.3 eV on average, and was up to about 1 eV too narrow in ionic ones."}, "notes": ["The change that spin–orbit coupling makes to the gap is from HSE06 made self-consistent with it.", "HSE06's band edges weren't searched for again with the coupling, so its gap with that may really be narrower.", "In our tests on 16 gaps under 4 eV, HSE06 with the coupling was 0.2 eV narrower than measured on average, and it can be 1 eV narrower in an ionic crystal."], "caution": "The crystal's structure or ground state is in some doubt; see the notes after the results.", "structure": {"cell": {"a": 6.427, "c": 19.101}, "sites": [["La", "2a", 0, 0, 0.25], ["Au", "6f", 0.5, 0, 0], ["C", "12k", 0.3629, 0, 0.0927], ["O", "6g", 0.6132, 0, 0.25], ["N", "12k", 0.2809, 0, 0.1469], ["H", "12k", 0.4774, 0, 0.7092]], "relaxed_in": "r²SCAN+rVV10", "starting_structure": "a measured one from the Crystallography Open Database"}, "values": {"band_gap_eV": 2.34, "gap_type": "direct", "valence_top_at": "Γ", "conduction_bottom_at": "Γ", "least_direct_gap_eV": 2.34, "band_gap_with_spin_orbit_eV": 2.02, "least_direct_gap_with_spin_orbit_eV": 2.02}, "ground_state": {"method": "r²SCAN+rVV10", "program": "dft", "energy_above_hull_meV_per_atom": 268, "band_gap_eV": 1.84, "band_gap_with_spin_orbit_eV": 1.53, "magnetic_order": "none"}, "notes_on_the_results": {"notes": ["The remaining notes are on the crystal's structure and ground state.", "Its volume ends 5% smaller than in the measured structure from which it began.", "The ground state's band edges weren't searched for again with spin–orbit coupling, so its gap with that may be too wide."]}, "run_times": {"this_property": ["HSE06 single point with band energies (50 atoms, 32 k-points, bands at 1 k-point): 44 s on 32 vCPUs (AMD EPYC).", "HSE06 single point (50 atoms, 9 k-points): 17 s on 16 vCPUs (AMD EPYC).", "HSE06+SOC single point (50 atoms, 9 k-points): 72 s on 32 vCPUs (Intel Xeon).", "Together these used 66 vCPU-minutes."]}}